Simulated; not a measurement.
{"conductor": "Al3Ir (space group P6_3/mmc)", "space_group": "P6_3/mmc (194)", "shape": "a free-standing (11-20) film", "atoms_in_the_bare_cut's_repeat": "Al18Ir6", "nominal_thickness_nm_at_r²SCAN's_lattice": 0.64, "series": ["The (11-20) films of Al3Ir (space group P6_3/mmc)", "Conductors' bare films of about 0.7 nm in thickness"], "about": "The ballistic conductance counts the channels that are open along the current, with the atoms at rest. It's the most that this perfect periodic structure could pass, with ideal contacts, and isn't a resistivity: a real line conducts far less once it's longer than a mean free path, and roughness can scatter its surface's states most.", "method": "Plane-wave PAW DFT in VASP, in r²SCAN, PBEsol, RPBE and PBEsol+SOC, at 450 eV, with the datasets Al and Ir, about 15 Å of vacuum and no dipole correction. The structure is r²SCAN's, and in PBEsol and RPBE it's scaled evenly to that method's own bulk volume, without being relaxed again. PBEsol+SOC adds spin–orbit coupling to PBEsol's converged potential, without further self-consistency. The self-consistent run, which gives the work function, has a Gaussian smearing of 0.06 eV, and k-points that span 60 Å or more. In its fixed potential we took the bands and their slopes at 42 k-points in r²SCAN. Our own script then continued each level linearly across its cell of that mesh, found the chemical potential at 300 K, and averaged the number of open channels over the electrons' energies. The bulk's values are calculated likewise, along the same direction. The nominal thickness is that of a layer that holds the conductor's atoms at the bulk's mean volume for an atom. The excess energy is at 0 K, over as much of the bulk crystal as its atoms make. 1 fΩ m² is 10⁻¹⁵ Ω m², and one quantum is 77.5 µS.", "structure_found_by": "It's a flat cut through the crystal. It keeps r²SCAN's bulk lattice along its plane, in the shortest repeat. PBEsol relaxed all its atoms, both as cut and from a shaken start with no symmetry. The shaken one ended no lower, to within 8 meV, so r²SCAN then relaxed the other. Longer repeats and other packings weren't searched, so it needn't be the lowest form, and a real film might reconstruct or break up. r²SCAN's relaxation has 0.1 eV of smearing, and k-points that span 40 Å or more. With those it also tried a start with parallel moments and one with mixed signs. No moment of 0.1 μB stayed that lowers the cell by 3 meV, so the final runs start with no spin.", "tests": "Our sums gave free electrons' exact conductance within 1% in one, two and three dimensions, but they can miscount at a node or a small gap, usually upwards, unless the mesh there is very fine. Several metals' bulk conductances are within about 1% of those that a second code, our DFT code, gave by another method, and CoSi's and CuAl2's within 3%. A finer mesh moved most tested bulks' by at most about 1%. In seven films, of Cu, Ru, Mo, NiAl, MoP, CoSi and NbAs, a cutoff of 600 eV, 5 Å more vacuum, denser k-points or a finer mesh for the bands moved r²SCAN's conductance by at most 1.1%, its excess energy by 0.4% and its work function by 0.03 eV (0.7%). ", "lab_check": "The conductance hasn't been checked against measurements. The work functions missed our check, on 24 clean faces of ten elements, in films of 1.5 nm or more, against Derry, Kern and Worth's recommended values (as arXiv:1902.07811 quotes them). On average r²SCAN's were 0.28 eV (5.9%) off, PBEsol's 0.20 eV (4.2%) and RPBE's 0.41 eV (8.7%), mostly too low, where our mark was 5%. Their changes between faces were 38 to 43% off, against a mark of 35%, though about 89% had the right sign.", "results": {"r²SCAN": {"ballistic_conductance_along": {"[1-100]": {"in_quanta_of_2e2_over_h_per_nm_of_width": 4.65, "per_area_of_the_cross_section_per_fOhm_m2": 0.563, "the_bulk's_per_fOhm_m2": 0.234, "over_the_bulk's": 2.41, "quanta_with_the_chemical_potential_shifted_by_eV": {"-0.2": 4.04, "-0.1": 4.23, "+0.1": 4.26, "+0.2": 3.94}}, "[0001]": {"in_quanta_of_2e2_over_h_per_nm_of_width": 3.38, "per_area_of_the_cross_section_per_fOhm_m2": 0.409, "the_bulk's_per_fOhm_m2": 0.333, "over_the_bulk's": 1.23, "quanta_with_the_chemical_potential_shifted_by_eV": {"-0.2": 3.66, "-0.1": 3.14, "+0.1": 3.47, "+0.2": 3.02}}}, "density_of_states_at_the_chemical_potential_per_eV_and_atom_of_the_conductor": 0.336, "the_bulk's_density_of_states": 0.224, "work_function_eV": 4.68, "excess_energy_eV_per_atom": 0.44, "excess_energy_per_nominal_surface_J_m2": 1.48}, "PBEsol": {"lengths_scaled_by": 0.9998, "ballistic_conductance_along": {"[1-100]": {"in_quanta_of_2e2_over_h_per_nm_of_width": 4.72, "per_area_of_the_cross_section_per_fOhm_m2": 0.572, "the_bulk's_per_fOhm_m2": 0.264, "over_the_bulk's": 2.16, "quanta_with_the_chemical_potential_shifted_by_eV": {"-0.2": 3.8, "-0.1": 4.47, "+0.1": 4.18, "+0.2": 3.86}}, "[0001]": {"in_quanta_of_2e2_over_h_per_nm_of_width": 3.63, "per_area_of_the_cross_section_per_fOhm_m2": 0.439, "the_bulk's_per_fOhm_m2": 0.392, "over_the_bulk's": 1.12, "quanta_with_the_chemical_potential_shifted_by_eV": {"-0.2": 3.93, "-0.1": 3.45, "+0.1": 3.54, "+0.2": 3.09}}}, "density_of_states_at_the_chemical_potential_per_eV_and_atom_of_the_conductor": 0.37, "the_bulk's_density_of_states": 0.249, "work_function_eV": 4.65, "excess_energy_eV_per_atom": 0.444, "excess_energy_per_nominal_surface_J_m2": 1.49}, "RPBE": {"lengths_scaled_by": 1.0118, "ballistic_conductance_along": {"[1-100]": {"in_quanta_of_2e2_over_h_per_nm_of_width": 4.7, "per_area_of_the_cross_section_per_fOhm_m2": 0.562, "the_bulk's_per_fOhm_m2": 0.255, "over_the_bulk's": 2.21, "quanta_with_the_chemical_potential_shifted_by_eV": {"-0.2": 4.14, "-0.1": 4.56, "+0.1": 4.11, "+0.2": 3.87}}, "[0001]": {"in_quanta_of_2e2_over_h_per_nm_of_width": 3.57, "per_area_of_the_cross_section_per_fOhm_m2": 0.427, "the_bulk's_per_fOhm_m2": 0.377, "over_the_bulk's": 1.13, "quanta_with_the_chemical_potential_shifted_by_eV": {"-0.2": 3.88, "-0.1": 3.48, "+0.1": 3.5, "+0.2": 3.15}}}, "density_of_states_at_the_chemical_potential_per_eV_and_atom_of_the_conductor": 0.385, "the_bulk's_density_of_states": 0.251, "work_function_eV": 4.49, "excess_energy_eV_per_atom": 0.364, "excess_energy_per_nominal_surface_J_m2": 1.19}, "PBEsol+SOC": {"lengths_scaled_by": 0.9998, "ballistic_conductance_along": {"[1-100]": {"in_quanta_of_2e2_over_h_per_nm_of_width": 4.32, "per_area_of_the_cross_section_per_fOhm_m2": 0.522, "the_bulk's_per_fOhm_m2": 0.261, "over_the_bulk's": 2.0, "quanta_with_the_chemical_potential_shifted_by_eV": {"-0.2": 3.2, "-0.1": 3.77, "+0.1": 3.76, "+0.2": 3.41}}, "[0001]": {"in_quanta_of_2e2_over_h_per_nm_of_width": 3.22, "per_area_of_the_cross_section_per_fOhm_m2": 0.39, "the_bulk's_per_fOhm_m2": 0.379, "over_the_bulk's": 1.03, "quanta_with_the_chemical_potential_shifted_by_eV": {"-0.2": 2.97, "-0.1": 2.79, "+0.1": 3.19, "+0.2": 2.78}}}, "density_of_states_at_the_chemical_potential_per_eV_and_atom_of_the_conductor": 0.378, "the_bulk's_density_of_states": 0.254}}, "agreement_on_the_conductance_per_area": {"[1-100]": {"range_across_methods_as_percent_of_their_mean": 9, "it_is": "above the bulk's in every method"}, "[0001]": {"range_across_methods_as_percent_of_their_mean": 12, "it_is": "within 3% of the bulk's in at least one method"}}, "inside_the_film": {"about": "In r²SCAN. The shares of the conductance along [1-100] weigh each state by its projections on the atoms' spheres, which favour d orbitals.", "layers": 3, "spacings_of_the_top_layers_in_the_bulk_and_here_A": [[2.135, 2.147], [2.135, 2.147]], "percent_of_the_conductance_by_layer_from_the_top": [["Al6Ir2", 35.8], ["Al6Ir2", 28.4], ["Al6Ir2", 35.8]]}, "structure_in_r²SCAN": {"repeat_A": [[7.3947, 0.0, 0.0], [0.0, 7.7377, 0.0]], "currents'_directions": {"[1-100]": [1.0, 0.0, 0.0], "[0001]": [0.0, -1.0, 0.0]}, "atoms_A": [["Ir", 4.836, 1.934, 7.666], ["Ir", 2.559, -1.934, 7.666], ["Al", 2.486, 0.599, 7.462], ["Al", 4.909, 4.468, 7.462], ["Al", 4.909, -0.599, 7.462], ["Al", 2.486, 3.27, 7.462], ["Al", -0.098, 1.934, 7.423], ["Al", 0.098, -1.934, 7.423], ["Ir", 1.084, 1.934, 9.65], ["Ir", 6.31, -1.934, 9.65], ["Al", 6.123, 0.614, 9.65], ["Al", 1.271, 4.483, 9.65], ["Al", 1.271, -0.614, 9.65], ["Al", 6.123, 3.255, 9.65], ["Al", 3.557, 1.934, 9.65], ["Al", 3.838, -1.934, 9.65], ["Ir", 4.836, 1.934, 11.634], ["Ir", 2.559, -1.934, 11.634], ["Al", 2.486, 0.599, 11.838], ["Al", 4.909, 4.468, 11.838], ["Al", 4.909, -0.599, 11.838], ["Al", 2.486, 3.27, 11.838], ["Al", -0.098, 1.934, 11.877], ["Al", 0.098, -1.934, 11.877]]}, "run_times": ["r²SCAN relaxation of a bulk crystal, in VASP, 2 runs (8 atoms): 83 to 162 s each on 16 vCPUs (AMD EPYC, Intel Xeon).", "r²SCAN bands of a bulk crystal, in VASP (8 atoms): 291 s on 32 vCPUs (AMD EPYC).", "PBEsol relaxation of a bulk crystal, in VASP, 2 runs (8 atoms): 23 to 60 s each on 16 vCPUs (AMD EPYC, Intel Xeon).", "PBEsol bands of a bulk crystal, in VASP (8 atoms): 120 s on 32 vCPUs (Intel Xeon).", "RPBE relaxation of a bulk crystal, in VASP, 2 runs (8 atoms): 17 to 88 s each on 16 vCPUs (AMD EPYC).", "RPBE bands of a bulk crystal, in VASP (8 atoms): 118 s on 32 vCPUs (AMD EPYC).", "PBEsol bands with spin–orbit coupling of a bulk crystal, in VASP (8 atoms): 582 s on 32 vCPUs (Intel Xeon).", "PBEsol relaxation of a film, in VASP, 2 runs (24 atoms): 335 to 821 s each on 32 vCPUs (AMD EPYC, Intel Xeon).", "r²SCAN relaxation of a film, in VASP (24 atoms): 878 s on 32 vCPUs (Intel Xeon).", "r²SCAN single point of a film, in VASP, 2 runs (24 atoms): 416 to 589 s each on 32 vCPUs (AMD EPYC, Intel Xeon).", "r²SCAN bands of a film, in VASP (24 atoms): 1,514 s on 32 vCPUs (AMD EPYC).", "r²SCAN single point of a bulk crystal, in VASP (8 atoms): 347 s on 16 vCPUs (AMD EPYC).", "PBEsol bands of a film, in VASP (24 atoms): 790 s on 32 vCPUs (AMD EPYC).", "PBEsol single point of a bulk crystal, in VASP (8 atoms): 83 s on 16 vCPUs (Intel Xeon).", "RPBE bands of a film, in VASP (24 atoms): 594 s on 32 vCPUs (Intel Xeon).", "RPBE single point of a bulk crystal, in VASP (8 atoms): 83 s on 16 vCPUs (AMD EPYC).", "PBEsol bands with spin–orbit coupling of a film, in VASP (24 atoms): 1,685 s on 32 vCPUs (Intel Xeon)."]}